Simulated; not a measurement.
{"conductor": "RhAl (CsCl type)", "space_group": "Pm-3m (221)", "shape": "a free-standing (110) film", "atoms_in_the_bare_cut's_repeat": "Al4Rh4", "nominal_thickness_nm_at_r²SCAN's_lattice": 0.84, "series": ["The (110) films of RhAl (CsCl type)"], "about": "The ballistic conductance counts the channels that are open along the current, with the atoms at rest. It's the most that this perfect periodic structure could pass, with ideal contacts, and isn't a resistivity: a real line conducts far less once it's longer than a mean free path, and roughness can scatter its surface's states most.", "method": "Plane-wave PAW DFT in VASP, in r²SCAN, PBEsol, RPBE and PBEsol+SOC, at 450 eV, with the datasets Al and Rh_pv, about 15 Å of vacuum and no dipole correction. The structure is r²SCAN's, and in PBEsol and RPBE it's scaled evenly to that method's own bulk volume, without being relaxed again. PBEsol+SOC adds spin–orbit coupling to PBEsol's converged potential, without further self-consistency. The self-consistent run, which gives the work function, has a Gaussian smearing of 0.06 eV, and k-points that span 60 Å or more. In its fixed potential we took the bands and their slopes at 494 k-points in r²SCAN, on a mesh that is 2 times as fine near the Fermi level. Our own script then continued each level linearly across its cell of that mesh, found the chemical potential at 300 K, and averaged the number of open channels over the electrons' energies. The bulk's values are calculated likewise, along the same direction. The nominal thickness is that of a layer that holds the conductor's atoms at the bulk's mean volume for an atom. The excess energy is at 0 K, over as much of the bulk crystal as its atoms make. 1 fΩ m² is 10⁻¹⁵ Ω m², and one quantum is 77.5 µS.", "structure_found_by": "It's a flat cut through the crystal. It keeps r²SCAN's bulk lattice along its plane, in the shortest repeat. PBEsol relaxed all its atoms, both as cut and from a shaken start with no symmetry. The shaken one ended no lower, to within 5 meV, so r²SCAN then relaxed the other. Longer repeats and other packings weren't searched, so it needn't be the lowest form, and a real film might reconstruct or break up. r²SCAN's relaxation has 0.1 eV of smearing, and k-points that span 40 Å or more. With those it also tried a start with parallel moments and one with mixed signs. No moment of 0.1 μB stayed that lowers the cell by 3 meV, so the final runs start with no spin.", "tests": "Our sums gave free electrons' exact conductance within 1% in one, two and three dimensions, but they can miscount at a node or a small gap, usually upwards, unless the mesh there is very fine. Several metals' bulk conductances are within about 1% of those that a second code, our DFT code, gave by another method, and CoSi's and CuAl2's within 3%. A finer mesh moved most tested bulks' by at most about 1%. In seven films, of Cu, Ru, Mo, NiAl, MoP, CoSi and NbAs, a cutoff of 600 eV, 5 Å more vacuum, denser k-points or a finer mesh for the bands moved r²SCAN's conductance by at most 1.1%, its excess energy by 0.4% and its work function by 0.03 eV (0.7%). ", "lab_check": "The conductance hasn't been checked against measurements. The work functions missed our check, on 24 clean faces of ten elements, in films of 1.5 nm or more, against Derry, Kern and Worth's recommended values (as arXiv:1902.07811 quotes them). On average r²SCAN's were 0.28 eV (5.9%) off, PBEsol's 0.20 eV (4.2%) and RPBE's 0.41 eV (8.7%), mostly too low, where our mark was 5%. Their changes between faces were 38 to 43% off, against a mark of 35%, though about 89% had the right sign.", "results": {"r²SCAN": {"ballistic_conductance_along": {"[001]": {"in_quanta_of_2e2_over_h_per_nm_of_width": 7.72, "per_area_of_the_cross_section_per_fOhm_m2": 0.71, "the_bulk's_per_fOhm_m2": 0.469, "over_the_bulk's": 1.51, "quanta_with_the_chemical_potential_shifted_by_eV": {"-0.2": 7.4, "-0.1": 7.66, "+0.1": 7.54, "+0.2": 7.63}, "conductivity_over_the_bulk's_if_all_states_had_one_lifetime": 1.18}, "[1-10]": {"in_quanta_of_2e2_over_h_per_nm_of_width": 4.81, "per_area_of_the_cross_section_per_fOhm_m2": 0.443, "the_bulk's_per_fOhm_m2": 0.412, "over_the_bulk's": 1.08, "quanta_with_the_chemical_potential_shifted_by_eV": {"-0.2": 5.01, "-0.1": 4.89, "+0.1": 4.87, "+0.2": 5.49}, "conductivity_over_the_bulk's_if_all_states_had_one_lifetime": 0.843}}, "density_of_states_at_the_chemical_potential_per_eV_and_atom_of_the_conductor": 0.429, "the_bulk's_density_of_states": 0.217, "work_function_eV": 4.88, "excess_energy_eV_per_atom": 0.398, "excess_energy_per_nominal_surface_J_m2": 2.04}, "PBEsol": {"lengths_scaled_by": 0.9982, "ballistic_conductance_along": {"[001]": {"in_quanta_of_2e2_over_h_per_nm_of_width": 8.07, "per_area_of_the_cross_section_per_fOhm_m2": 0.743, "the_bulk's_per_fOhm_m2": 0.482, "over_the_bulk's": 1.54, "quanta_with_the_chemical_potential_shifted_by_eV": {"-0.2": 7.91, "-0.1": 8.13, "+0.1": 7.76, "+0.2": 7.73}, "conductivity_over_the_bulk's_if_all_states_had_one_lifetime": 1.21}, "[1-10]": {"in_quanta_of_2e2_over_h_per_nm_of_width": 4.75, "per_area_of_the_cross_section_per_fOhm_m2": 0.438, "the_bulk's_per_fOhm_m2": 0.423, "over_the_bulk's": 1.04, "quanta_with_the_chemical_potential_shifted_by_eV": {"-0.2": 5.2, "-0.1": 4.92, "+0.1": 4.98, "+0.2": 5.72}, "conductivity_over_the_bulk's_if_all_states_had_one_lifetime": 0.815}}, "density_of_states_at_the_chemical_potential_per_eV_and_atom_of_the_conductor": 0.425, "the_bulk's_density_of_states": 0.233, "work_function_eV": 4.95, "excess_energy_eV_per_atom": 0.409, "excess_energy_per_nominal_surface_J_m2": 2.1}, "RPBE": {"lengths_scaled_by": 1.0138, "ballistic_conductance_along": {"[001]": {"in_quanta_of_2e2_over_h_per_nm_of_width": 7.67, "per_area_of_the_cross_section_per_fOhm_m2": 0.696, "the_bulk's_per_fOhm_m2": 0.479, "over_the_bulk's": 1.45, "quanta_with_the_chemical_potential_shifted_by_eV": {"-0.2": 7.36, "-0.1": 7.42, "+0.1": 7.57, "+0.2": 7.7}, "conductivity_over_the_bulk's_if_all_states_had_one_lifetime": 1.13}, "[1-10]": {"in_quanta_of_2e2_over_h_per_nm_of_width": 4.82, "per_area_of_the_cross_section_per_fOhm_m2": 0.437, "the_bulk's_per_fOhm_m2": 0.42, "over_the_bulk's": 1.04, "quanta_with_the_chemical_potential_shifted_by_eV": {"-0.2": 4.92, "-0.1": 4.79, "+0.1": 5.08, "+0.2": 6.03}, "conductivity_over_the_bulk's_if_all_states_had_one_lifetime": 0.821}}, "density_of_states_at_the_chemical_potential_per_eV_and_atom_of_the_conductor": 0.459, "the_bulk's_density_of_states": 0.254, "work_function_eV": 4.7, "excess_energy_eV_per_atom": 0.334, "excess_energy_per_nominal_surface_J_m2": 1.66}, "PBEsol+SOC": {"lengths_scaled_by": 0.9982, "ballistic_conductance_along": {"[001]": {"in_quanta_of_2e2_over_h_per_nm_of_width": 8.03, "per_area_of_the_cross_section_per_fOhm_m2": 0.74, "the_bulk's_per_fOhm_m2": 0.478, "over_the_bulk's": 1.55, "quanta_with_the_chemical_potential_shifted_by_eV": {"-0.2": 7.8, "-0.1": 7.96, "+0.1": 7.7, "+0.2": 7.68}, "conductivity_over_the_bulk's_if_all_states_had_one_lifetime": 1.2}, "[1-10]": {"in_quanta_of_2e2_over_h_per_nm_of_width": 4.26, "per_area_of_the_cross_section_per_fOhm_m2": 0.393, "the_bulk's_per_fOhm_m2": 0.422, "over_the_bulk's": 0.932, "quanta_with_the_chemical_potential_shifted_by_eV": {"-0.2": 4.8, "-0.1": 4.54, "+0.1": 4.41, "+0.2": 5.23}, "conductivity_over_the_bulk's_if_all_states_had_one_lifetime": 0.754}}, "density_of_states_at_the_chemical_potential_per_eV_and_atom_of_the_conductor": 0.421, "the_bulk's_density_of_states": 0.234}}, "agreement_on_the_conductance_per_area": {"[001]": {"range_across_methods_as_percent_of_their_mean": 7, "it_is": "above the bulk's in every method"}, "[1-10]": {"range_across_methods_as_percent_of_their_mean": 12, "it_is": "above the bulk's in some methods, and below it in others"}}, "inside_the_film": {"about": "In r²SCAN. The shares of the conductance along [001] weigh each state by its projections on the atoms' spheres, which favour d orbitals.", "layers": 4, "spacings_of_the_top_layers_in_the_bulk_and_here_A": [[2.105, 2.091], [2.105, 2.092], [2.105, 2.091]], "percent_of_the_conductance_by_layer_from_the_top": [["AlRh", 31.2], ["AlRh", 18.8], ["AlRh", 18.8], ["AlRh", 31.2]]}, "structure_in_r²SCAN": {"repeat_A": [[2.9774, 0.0, 0.0], [0.0, 4.2107, 0.0]], "currents'_directions": {"[001]": [1.0, 0.0, 0.0], "[1-10]": [0.0, 1.0, 0.0]}, "atoms_A": [["Al", 1.489, 0.0, 7.455], ["Rh", 0.0, 2.105, 7.572], ["Al", 1.489, 2.105, 9.575], ["Rh", 0.0, 0.0, 9.633], ["Al", 1.489, 0.0, 11.725], ["Rh", 0.0, 2.105, 11.667], ["Al", 1.489, 2.105, 13.845], ["Rh", 0.0, 0.0, 13.728]]}, "run_times": ["r²SCAN relaxation of a bulk crystal, in VASP, 2 runs (2 atoms): 19 to 41 s each on 16 vCPUs (AMD EPYC, Intel Xeon).", "r²SCAN bands of a bulk crystal, in VASP (2 atoms): 330 s on 16 vCPUs (AMD EPYC).", "PBEsol relaxation of a bulk crystal, in VASP, 2 runs (2 atoms): 8 to 13 s each on 16 vCPUs (AMD EPYC).", "PBEsol bands of a bulk crystal, in VASP (2 atoms): 99 s on 16 vCPUs (AMD EPYC).", "RPBE relaxation of a bulk crystal, in VASP, 2 runs (2 atoms): 7 to 17 s each on 16 vCPUs (Intel Xeon).", "RPBE bands of a bulk crystal, in VASP (2 atoms): 109 s on 16 vCPUs (AMD EPYC).", "PBEsol bands with spin–orbit coupling of a bulk crystal, in VASP (2 atoms): 433 s on 16 vCPUs (AMD EPYC).", "PBEsol relaxation of a film, in VASP, 2 runs (8 atoms): 109 to 208 s each on 16 vCPUs (AMD EPYC).", "r²SCAN relaxation of a film, in VASP (8 atoms): 200 s on 16 vCPUs (AMD EPYC).", "r²SCAN single point of a film, in VASP, 2 runs (8 atoms): 308 to 422 s each on 16 vCPUs (AMD EPYC).", "r²SCAN bands of a film, in VASP (8 atoms): 1,827 s on 16 vCPUs (AMD EPYC).", "r²SCAN single point of a bulk crystal, in VASP (2 atoms): 133 s on 16 vCPUs (Intel Xeon).", "PBEsol bands of a film, in VASP (8 atoms): 924 s on 16 vCPUs (AMD EPYC).", "PBEsol single point of a bulk crystal, in VASP (2 atoms): 116 s on 16 vCPUs (Intel Xeon).", "RPBE bands of a film, in VASP (8 atoms): 837 s on 16 vCPUs (Intel Xeon).", "RPBE single point of a bulk crystal, in VASP (2 atoms): 53 s on 16 vCPUs (Intel Xeon).", "PBEsol bands with spin–orbit coupling of a film, in VASP (8 atoms): 3,711 s on 16 vCPUs (AMD EPYC)."]}